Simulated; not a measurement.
{"property": "XPS core-level shifts at a defect", "host": "zinc-blende GaSb", "formula": "GaSb", "space_group": "F-43m", "defect": "Ga on a site of Sb next to Te on a site of Sb", "symbol": "Ga_Sb–Te_Sb(-1)", "charge": -1, "series": ["Core-level shifts of Te in zinc-blende GaSb", "Core-level shifts of the host's atoms around a guest on a site of Sb next to Ga on a site of Sb in zinc-blende GaSb"], "method": "Every value is calculated by DFT, and not measured, in the plane-wave PAW program VASP 6.6.1. The cell has 216 sites, on a lattice from r²SCAN in our DFT code, with one mean-value k-point, a cutoff of 410 eV, a finer grid for the density than usual and the PAW files Ga_GW, Sb_d_GW and Te_GW. The Ga that gets a hole has Ga_d_GW instead, whose d shell is in the valence, both with the hole and without, but not in the relaxation or the table of atoms. The start is the lowest state of this charge in an earlier search of many sites, shapes and spins, in r²SCAN and HSE06. Its relaxation is in the meta-GGA r²SCAN, as a closed shell. That state's bonds, charges and core levels are used to choose at most three atoms, within 5.5 Å of the defect. On that structure, r²SCAN, the screened hybrid HSE06 and the GGA PBEsol give each one's binding energy as the difference of two total energies (ΔSCF), without and with a whole core hole. Its electron leaves the cell, the valence electrons relax, and the atoms and the other core electrons are held. The hole has no spin, and there is no spin–orbit coupling. Such an energy holds a constant of the PAW file, so only its shift is given, from a reference in the same supercell. Our own code aligns each cell with the perfect one by its far atoms' core levels, and takes out the potential of a charged defect's images, as Kumagai and Oba's point charges (Phys. Rev. B 89, 195205) in the crystal's calculated static permittivity. Bader charges are from critic2, with the smooth valence density summed in the whole density's basins, so they can differ from all-electron ones. The warm-ups start from neutral atoms' density, which in a charged cell draws a harmless warning from VASP's mixer (BRMIX).", "definitions": "A positive shift is to a higher binding energy. It's that between two peaks of one sample, with one Fermi level, in the limit of few defects. A defect that moves the Fermi level also moves all the peaks together, which isn't counted. A charged defect's own potential is counted, with no screening by free carriers or by a nearby defect of the other sign. The initial-state part is from the Kohn–Sham core level in the ground state, and the screening part is the rest, which is negative where the electrons screen the hole better than at the reference. The final state is the one that an SCF with a closed shell reached, and there are no satellites, widths or intensities. Few atoms lie beside a dilute defect, so a shift doesn't show that its peak could be seen. A small v is a vacancy.", "lab_check": "This method missed its lab check, whose mark was a mean miss of 25%. On 36 shifts of a host's atom with one or two known bonds changed, r²SCAN's mean miss was 0.63 eV, or 56% of the measured shifts' mean size (59% in HSE06 and 52% in PBEsol). Of the 34 that were measured at 0.3 eV or more, it gave 33 the right sign and 1 almost no shift, but it gave the smaller shift of Si–H in silicon the wrong sign. All are lines of O, C, Si, Ge or As, so no metal's line was checked, and none was measured at a lone defect in a bulk crystal. They are of the same bond at a surface, at an interface or in a film, where its strain, screening and charge differ. Our shift was too large in 13 of the 14 where our defect was charged (mostly O–H), and too small in 15 of the 22 where it was neutral. On 6 shifts between two forms of a guest, mostly in heavily doped or implanted samples, r²SCAN's mean miss was 2.55 eV (89%), with every sign right. Most of that miss is from two shifts in SiO₂ between forms of opposite charge, which it made about 2.5 times too large.", "known_error": "In our tests in r²SCAN, a cell about twice as large moved 35 shifts at 16 charged defects by a mean 0.02 eV (1.5% of their mean size) and at most 0.08, and 12 shifts at 6 neutral ones by a mean 0.04 eV (6%) and at most 0.15, at a deep defect in silicon. A cutoff of 600 eV with harder PAW files for the light elements moved 20 shifts by a mean 0.01 eV (0.7%). Like atoms' core levels in the perfect cells differ by up to 0.04 eV, and mostly by under 0.01, so a shift of under 0.1 eV means little. Searching 61 defects again, with three times the random moves, found a lower state at 7 of their 183 stable charges (4%).", "notes": ["With one k-point, atoms that should be alike beside a deep defect in silicon can differ in their places and shifts, and the most shifted of them is the one given. This host's narrow gap probably gives it the same error."], "lines": [{"line": "Te 3d", "atom": "Te2", "which": "the defect's own Te", "neighbours_in_r²SCAN": "4 Ga at 2.73 to 2.85 Å", "Bader_charge_in_r²SCAN_e": -0.5, "against": "the line of Te_Sb(+1) in the same crystal", "shift_eV": {"r²SCAN": -0.47, "HSE06": -0.48, "PBEsol": -0.44}, "agreement_between_methods": "The three methods agree on the sign. They span 0.04 eV, or 9% of their mean size.", "parts_in_r²SCAN_eV": {"initial_state": -0.47, "screening": 0.0}, "alignment_and_images_included_in_r²SCAN_eV": -0.29, "reference_sites_in_r²SCAN": [{"neighbours": "4 Ga at 2.76 Å", "Bader_charge_e": -0.49}]}, {"line": "Ga 2p", "atom": "Ga1", "which": "part of the defect itself, on no site of Ga's own or sharing one", "neighbours_in_r²SCAN": "4 Ga at 2.42 to 2.43 Å", "Bader_charge_in_r²SCAN_e": 0.02, "against": "the line of Ga in the perfect crystal", "shift_eV": {"r²SCAN": -1.45, "HSE06": -1.5, "PBEsol": -1.26}, "agreement_between_methods": "The three methods agree on the sign. They span 0.24 eV, or 17% of their mean size.", "parts_in_r²SCAN_eV": {"initial_state": -1.24, "screening": -0.21}, "alignment_and_images_included_in_r²SCAN_eV": -0.14, "reference_sites_in_r²SCAN": [{"neighbours": "4 Sb at 2.65 Å", "Bader_charge_e": 0.31}]}, {"line": "Sb 3d", "atom": "Sb18", "which": "of the Sb at and around the defect, the one with the largest initial-state shift, which is on or near a site of its own, 4.3 Å from the nearest part of the defect", "neighbours_in_r²SCAN": "4 Ga at 2.64 to 2.69 Å", "Bader_charge_in_r²SCAN_e": -0.32, "against": "the line of Sb in the perfect crystal", "shift_eV": {"r²SCAN": -0.31, "HSE06": -0.32, "PBEsol": -0.28}, "agreement_between_methods": "The three methods agree on the sign. They span 0.04 eV, or 13% of their mean size.", "parts_in_r²SCAN_eV": {"initial_state": -0.3, "screening": -0.01}, "alignment_and_images_included_in_r²SCAN_eV": -0.13, "reference_sites_in_r²SCAN": [{"neighbours": "4 Ga at 2.65 to 2.66 Å", "Bader_charge_e": -0.31}]}], "structure_in_r²SCAN": {"shape": "One Ga lies on a 4-fold site of Sb, with 4 Ga at 2.42 to 2.43 Å. One Te lies on a 4-fold site of Sb, with 4 Ga at 2.73 to 2.85 Å. Those two atoms are 4.36 Å apart.", "largest_force_eV_per_Å": 0.03, "triplet_above_the_closed_shell_at_this_structure_and_k_point_eV": 0.8, "references": {"Te_Sb(+1)": "One Te lies on a 4-fold site of Sb, with 4 Ga at 2.76 Å."}, "primitive_cell_Å": ["3.0663 -3.0663 0.0000", "-3.0662 0.0000 -3.0659", "3.0663 3.0663 0.0000"], "supercell_matrix": [[3, 6, 3], [3, 0, 3], [3, 0, -3]], "nearest_image_Å": 18.4}, "run_times": ["r²SCAN relaxation in VASP, with core levels and a triplet's single point, 2 runs (216 atoms): 4,613 to 4,816 s each on 16 vCPUs (AMD EPYC, Intel Xeon).", "r²SCAN relaxation of the perfect cell in VASP, with core levels (216 atoms): 5,455 s on 16 vCPUs (Intel Xeon).", "r²SCAN single point in VASP, and its Bader charges in critic2, 3 runs (216 atoms): 4,370 to 4,642 s each on 16 vCPUs (AMD EPYC, Intel Xeon).", "r²SCAN single points without a core hole and with each, in VASP, from a semilocal warm-up, 5 runs (216 atoms): 3,869 to 9,315 s each on 16 vCPUs (AMD EPYC).", "HSE06 single point without a core hole, in VASP, from a semilocal warm-up, 5 runs (216 atoms): 12,891 to 23,189 s each on 16 vCPUs (AMD EPYC, Intel Xeon).", "HSE06 single point with a core hole, in VASP, from a semilocal warm-up, 6 runs (216 atoms): 13,760 to 19,738 s each on 16 vCPUs (AMD EPYC, Intel Xeon).", "PBEsol single points without a core hole and with each, in VASP, from a semilocal warm-up, 5 runs (216 atoms): 2,411 to 4,389 s each on 16 vCPUs (AMD EPYC).", "PBEsol single point without a core hole, in VASP, from a semilocal warm-up (216 atoms): 2,911 s on 16 vCPUs (AMD EPYC)."]}